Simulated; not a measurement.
{"title": "The residual resistivity of CuAl2 (θ phase) with N between the sites, 6.2 for each 100 of all its sites", "composition, at.%": {"Cu": 31.4, "Al": 62.8, "N": 5.8}, "the perfect crystal": "CuAl2 (θ phase), I4/mcm (140)", "series": ["The residual resistivity of CuAl2 (θ phase) with N between the sites", "The residual resistivity of CuAl2 (θ phase) with defects, about 6 for each 100 of all the crystal's sites", "The residual resistivity of conductors with N between the sites, about 6 for each 100 of all the crystal's sites"], "method": "The Kubo–Greenwood formula, summed by our own script on the levels and velocities of plane-wave PAW DFT in VASP 6.6.1, in r²SCAN, PBEsol and LDA, all on structures that PBEsol relaxed at 520 eV on 2×2×2 k-points. Each method has one self-consistent run on each cell, on 8 other inequivalent k-points, at 400 eV, with a Gaussian smearing of 0.1 eV and the PBE PAW datasets N, Al and Cu. The runs have no spin, and no moments were tried. A periodic cell conducts perfectly by itself, so each one's conductivity, as a mean over directions, was summed with an added scattering rate η of 0.1 to 0.5 eV (a Lorentzian's half width), and fitted to 1/(ρ + aη) + cη. The result is the cells' mean ρ, and the extrapolation is our own. The atoms are at rest, so it leaves out phonons, as well as grain boundaries, surfaces, spin–orbit coupling and localisation beyond the cell.", "structures found by": "Three supercells of different shapes each had 70 Cu and 140 Al sites. In each, 13 N atoms were put at random, but at least 2.45 Å apart, on images of one place. That place is the lowest that the learned potential PET-MAD found for a lone one, by relaxing it from 8 holes and points between neighbours. Each cell was shaken and relaxed on PET-MAD, and PBEsol then relaxed its atoms and its cell. The disorder is frozen in, and wasn't annealed. We didn't calculate whether the crystal would hold so much, or would hold it in this form, so a real film may instead have other defects, clusters or a second phase.", "our tests": "We compared about 680 of our results with about 3 defects for each 100 sites, in PBEsol, with the dilute limit by another method and program, which they needn't match exactly. In hosts with ample carriers, about 530 defects with no spin gave a median of 0.99 times that limit, with four fifths between 0.78 and 1.22 times, and all between 0.3 and 2.5. Another 70 weak scatterers, whose limit is under 5 µΩ·cm, gave 0.8 to 2.3 times, and 34 that were run with spin 0.2 to 1.9. In semimetals and other hosts with few carriers, 46 gave 0.1 to 3.3 times. That leaves out the cases that we call unresolved and ten whose guests lay in another place, and no larger amount was compared. The functionals share these errors, so their spread is no bound on them.", "lab check": "This method narrowly passed its lab check on crystals. r²SCAN (or PBEsol, for three with moments) was off by a factor of 1.32 on average, where our limit for passing is 1.35, against the measured residual resistivities of 21 crystals with 2 to 26% of vacancies or solutes. It gave 0.6 to 1.3 times the measured value, but 3.5 times for one nitride whose perfect crystal is unstable. It put in the right order all ten pairs that differ only in amount, and whose measured values differ by over 20%. None had interstitials or exchanged atoms, and none was of NiAl, TiN, Ru, Mo, Rh or Ir.", "results": {"r²SCAN": {"the residual resistivity, in µΩ·cm": 55.9, "the same from each cell alone, µΩ·cm": [55.7, 61.9, 50.2], "the same from η of 0.2 to 0.6 eV, µΩ·cm": 57.7, "the same for the perfect crystal, which should give zero, µΩ·cm": 0.8, "states at the Fermi level, per eV and atom": 0.27, "the perfect crystal's states there": 0.29}, "PBEsol": {"the residual resistivity, in µΩ·cm": 52.7, "the same from each cell alone, µΩ·cm": [51.3, 57.5, 49.3], "the same from η of 0.2 to 0.6 eV, µΩ·cm": 54.7, "the same for the perfect crystal, which should give zero, µΩ·cm": 0.7, "states at the Fermi level, per eV and atom": 0.29, "the perfect crystal's states there": 0.31}, "LDA": {"the residual resistivity, in µΩ·cm": 51.7, "the same from each cell alone, µΩ·cm": [50.2, 56.5, 48.6], "the same from η of 0.2 to 0.6 eV, µΩ·cm": 53.8, "the same for the perfect crystal, which should give zero, µΩ·cm": 0.7, "states at the Fermi level, per eV and atom": 0.29, "the perfect crystal's states there": 0.31}}, "the methods' range, as % of their mean": 8, "the resistivity over the number of defects for each 100 of all the sites, µΩ·cm": {"r²SCAN": 9.0, "PBEsol": 8.5, "LDA": 8.4}, "each element's rough share of the states at the Fermi level within the atoms' spheres, in r²SCAN, %": {"Cu": 54, "Al": 41, "N": 6}, "the relaxed cells, in PBEsol": {"density, g/cm³": 4.48, "the perfect crystal's density, g/cm³": 4.5, "swelling over the perfect crystal with as many sites, % by volume (unsure by 0.5 points or more)": 2.6, "a guest's mean number of host atoms within 1.25 times its distance from the second nearest": {"Al": 4.0}, "the largest principal strain of any cell against the perfect crystal, at equal volumes, % (unsure by up to 2 points)": 2.1, "rms move of the atoms from their sites, Å": 0.1, "shortest and typical distance from an atom of the first element to the nearest of the second, Å": {"N–N": [4.29, 4.7], "N–Cu": [3.01, 3.09], "N–Al": [1.86, 1.88], "Cu–Cu": [2.34, 2.38], "Cu–Al": [2.46, 2.52], "Al–Al": [2.62, 2.71]}}, "the first cell": {"vectors, Å": [[-12.225, -6.114, 4.746], [-6.117, 12.227, -4.76], [-3.068, -9.175, -11.901]], "atoms, Å": [["N", -15.29, 0.01, 1.16], ["N", -15.31, 0.01, -10.7], ["N", -15.28, -6.04, -10.73], ["N", -6.14, 3.05, -8.36], ["N", -6.16, -3.08, 1.15], ["N", -6.13, -3.05, -8.33], ["N", -12.26, 3.04, -5.97], ["N", -3.04, -0.01, -5.99], ["N", -6.12, 3.06, -1.19], ["N", -3.04, -0.06, -1.15], ["N", -9.13, 6.05, -3.57], ["N", -12.25, -9.14, -8.34], ["N", -15.25, -12.25, -5.95], ["Al", -17.45, -2.13, -9.52], ["Al", -16.24, -7.0, -7.15], ["Al", -16.37, -5.05, -9.54], ["Al", -17.4, -4.01, -7.12], ["Al", -14.24, 1.06, -11.86], ["Al", -13.13, -3.92, -9.49], ["Al", -13.15, -2.11, -11.9], ["Al", -14.23, -1.01, -9.53], ["Al", -5.18, -8.25, -9.48], ["Al", -10.13, -0.91, -11.9], ["Al", -10.19, 0.99, -14.23], ["Al", -11.24, 2.09, -11.89], ["Al", -14.32, -5.1, -7.17], ["Al", -13.12, -10.05, -4.75], ["Al", -13.3, -8.08, -7.17], ["Al", -14.3, -7.06, -4.75], ["Al", -11.25, -2.02, -9.55], ["Al", -10.13, -7.0, -7.12], ["Al", -10.13, -5.12, -9.5], ["Al", -11.29, -4.01, -7.14], ["Al", -8.19, 1.02, -11.92], ["Al", -7.19, -4.1, -9.49], ["Al", -7.1, -2.03, -11.89], ["Al", -8.27, -0.89, -9.54], ["Al", -8.23, -5.16, -7.11], ["Al", -13.15, 2.17, -9.5], ["Al", -7.07, -8.2, -7.13], ["Al", -8.2, -7.05, -4.78], ["Al", -5.09, -2.04, -9.56], ["Al", -4.02, -7.07, -7.16], ["Al", -4.1, -5.06, -9.59], ["Al", -5.06, -4.11, -7.18], ["Al", -11.23, -8.16, -4.76], ["Al", -16.3, -1.0, -7.18], ["Al", -16.31, 1.07, -9.51], ["Al", -17.39, 2.04, -7.13], ["Al", -14.41, 0.89, -7.19], ["Al", -13.17, -4.04, -4.8], ["Al", -13.24, -2.12, -7.15], ["Al", -14.34, -0.99, -4.76], ["Al", -11.28, 4.07, -9.54], ["Al", -10.2, -1.0, -7.14], ["Al", -10.15, 1.01, -9.54], ["Al", -11.2, 1.97, -7.11], ["Al", -2.08, -5.18, -7.17], ["Al", -7.22, 2.03, -9.51], ["Al", -19.3, -2.11, -7.13], ["Al", -8.26, 5.21, -9.56], ["Al", -11.24, -2.12, -4.77], ["Al", -10.11, -7.09, -2.4], ["Al", -10.16, -5.14, -4.77], ["Al", -11.25, -4.04, -2.37], ["Al", -8.31, 0.89, -7.12], ["Al", -7.12, -4.05, -4.75], ["Al", -7.21, -2.03, -7.16], ["Al", -8.2, -1.04, -4.73], ["Al", -17.28, -1.99, -4.73], ["Al", -4.07, -1.05, -7.14], ["Al", -16.18, -5.19, -4.79], ["Al", -5.08, 2.07, -7.16], ["Al", -5.21, -2.15, -4.75], ["Al", -10.09, 5.21, -7.19], ["Al", -4.06, -5.13, -4.74], ["Al", -5.16, -4.0, -2.43], ["Al", -14.19, -5.05, -2.36], ["Al", -19.33, 2.09, -4.8], ["Al", -13.12, -8.25, -2.46], ["Al", -14.22, -7.2, -0.09], ["Al", -17.4, 4.0, -4.78], ["Al", -16.21, -0.89, -2.35], ["Al", -16.27, 0.94, -4.78], ["Al", -17.32, 2.06, -2.4], ["Al", -8.21, -5.16, -2.41], ["Al", -13.32, 1.96, -4.83], ["Al", -13.31, 4.12, -7.11], ["Al", -14.44, 5.17, -4.72], ["Al", -14.31, 0.96, -2.39], ["Al", -13.15, -3.99, 0.04], ["Al", -13.16, -2.09, -2.39], ["Al", -14.2, -1.07, 0.06], ["Al", -11.19, 4.05, -4.81], ["Al", -10.2, -1.03, -2.39], ["Al", -10.12, 0.84, -4.73], ["Al", -11.31, 2.07, -2.4], ["Al", -8.17, 7.07, -7.16], ["Al", -7.06, 2.04, -4.76], ["Al", -7.19, 4.14, -7.22], ["Al", -8.11, 4.98, -4.76], ["Al", -11.27, -2.09, -0.02], ["Al", -16.29, 5.06, -2.41], ["Al", -10.17, -5.13, 0.03], ["Al", -11.25, -4.07, 2.4], ["Al", -8.27, 0.85, -2.4], ["Al", -7.24, -4.15, 0.05], ["Al", -7.11, -2.13, -2.41], ["Al", -8.27, -0.96, -0.05], ["Al", -5.2, 3.92, -4.79], ["Al", -4.11, -1.08, -2.33], ["Al", -4.11, 1.0, -4.82], ["Al", -5.11, 2.01, -2.39], ["Al", -2.0, 1.01, -2.33], ["Al", -7.01, 8.22, -4.8], ["Al", -7.03, 10.05, -7.18], ["Al", -1.94, -1.11, -0.05], ["Al", -14.41, 6.98, -2.36], ["Al", -13.19, 2.09, -0.05], ["Al", -13.2, 3.96, -2.39], ["Al", -17.39, -4.0, -11.96], ["Al", -5.07, -2.05, 0.05], ["Al", -10.24, 5.03, -2.43], ["Al", -10.16, 7.05, -4.79], ["Al", -11.26, 8.15, -2.37], ["Al", -14.18, -5.01, -11.86], ["Al", -13.26, -10.22, -9.52], ["Al", -10.1, 0.94, -0.06], ["Al", -14.24, -7.12, -9.59], ["Al", -8.16, 7.17, -2.39], ["Al", -7.19, 1.97, -0.09], ["Al", -7.19, 4.08, -2.33], ["Al", -11.28, -3.98, -11.85], ["Al", -17.36, 4.01, -0.04], ["Al", -4.07, 5.04, -2.43], ["Al", -16.33, 1.07, 0.0], ["Al", -8.28, -0.88, -14.27], ["Al", -11.15, -8.08, -9.48], ["Al", -16.3, -1.02, -11.94], ["Al", -10.22, -11.19, -9.56], ["Al", -11.21, -10.14, -7.14], ["Al", -8.16, -5.05, -11.93], ["Al", -7.04, -10.11, -9.51], ["Al", -4.03, 0.98, 0.07], ["Al", -8.25, -7.03, -9.45], ["Al", -17.39, -8.13, -9.5], ["Al", -4.08, -7.17, -11.85], ["Al", -13.09, -2.15, 2.42], ["Al", -5.25, -3.92, -11.92], ["Al", -14.29, -11.14, -7.12], ["Al", -19.35, -4.01, -9.53], ["Al", -19.25, -2.15, -11.93], ["Al", -20.35, -1.08, -9.53], ["Cu", -18.35, -6.1, -8.35], ["Cu", -6.12, 0.02, -10.69], ["Cu", -15.29, -3.02, -10.73], ["Cu", -15.32, -3.05, -8.36], ["Cu", -12.32, -0.03, -13.11], ["Cu", -12.16, 0.04, -10.72], ["Cu", -15.29, -9.06, -5.98], ["Cu", -15.19, -9.18, -3.6], ["Cu", -12.26, -6.0, -8.36], ["Cu", -12.23, -6.12, -5.97], ["Cu", -9.16, -3.05, -10.72], ["Cu", -9.27, -3.03, -8.34], ["Cu", -9.18, -9.06, -5.97], ["Cu", -15.25, 3.03, -8.34], ["Cu", -6.09, -6.19, -8.34], ["Cu", -6.12, -6.08, -5.96], ["Cu", -18.36, -0.01, -8.37], ["Cu", -18.36, -0.04, -5.96], ["Cu", -15.32, -3.05, -5.95], ["Cu", -15.19, -3.08, -3.57], ["Cu", -12.27, 0.05, -8.34], ["Cu", -12.27, -0.13, -5.96], ["Cu", -9.17, 3.1, -10.7], ["Cu", -9.3, 3.07, -8.32], ["Cu", -12.23, -6.11, -3.57], ["Cu", -12.13, -6.13, -1.2], ["Cu", -9.17, -3.08, -5.96], ["Cu", -9.19, -3.1, -3.57], ["Cu", -6.09, 0.01, -8.32], ["Cu", -6.21, -0.04, -5.97], ["Cu", -6.12, -6.13, -3.56], ["Cu", -12.21, 6.22, -5.95], ["Cu", -3.09, -3.16, -5.97], ["Cu", -3.07, -3.0, -3.58], ["Cu", -6.11, 6.2, -8.33], ["Cu", -6.11, 6.06, -5.93], ["Cu", -15.4, 3.04, -5.97], ["Cu", -15.26, 3.02, -3.6], ["Cu", -15.29, -2.95, -1.19], ["Cu", -3.08, 2.88, -3.55], ["Cu", -12.25, 0.0, -3.59], ["Cu", -12.25, 0.02, -1.18], ["Cu", -9.07, 3.02, -5.96], ["Cu", -9.18, 2.9, -3.59], ["Cu", -12.3, -6.14, 1.18], ["Cu", -12.12, -6.13, 3.56], ["Cu", -9.17, -3.08, -1.18], ["Cu", -9.27, -3.04, 1.2], ["Cu", -6.06, -0.02, -3.57], ["Cu", -6.2, -0.14, -1.18], ["Cu", -9.19, 9.02, -5.95], ["Cu", -9.09, 9.24, -3.58], ["Cu", -15.24, 3.02, -1.19], ["Cu", -18.43, -6.01, -10.72], ["Cu", -12.34, 5.97, -3.59], ["Cu", -12.19, 6.13, -1.21], ["Cu", -12.12, -0.05, 1.19], ["Cu", -15.42, -9.13, -8.36], ["Cu", -9.29, 3.06, -1.21], ["Cu", -12.11, -6.12, -10.73], ["Cu", -6.11, 6.07, -3.56], ["Cu", -9.19, -2.95, -13.11], ["Cu", -12.21, -12.3, -8.33], ["Cu", -12.23, -12.18, -5.97], ["Cu", -9.18, -9.07, -10.72], ["Cu", -9.09, -9.21, -8.34], ["Cu", -2.93, 3.16, -1.18], ["Cu", -6.23, -6.1, -10.72], ["Cu", -9.21, 2.96, -15.47], ["Cu", -9.18, 3.09, -13.09]]}, "run_times": ["relaxations with the learned potential PET-MAD, and not DFT, 5 runs (55 to 223 atoms): 43 to 57 s each on 4 vCPUs (AMD EPYC).", "PBEsol relaxation, in VASP, 4 runs (210 to 223 atoms): 1,087 to 3,799 s each on 32 vCPUs (AMD EPYC, Intel Xeon).", "r²SCAN single point with optical matrix elements, in VASP, 6 runs (210 to 223 atoms): 1,583 to 5,418 s each on 32 vCPUs (AMD EPYC).", "PBEsol single point with optical matrix elements, in VASP, 6 runs (210 to 223 atoms): 1,181 to 2,679 s each on 32 vCPUs (AMD EPYC, Intel Xeon).", "LDA single point with optical matrix elements, in VASP, 6 runs (210 to 223 atoms): 894 to 2,398 s each on 32 vCPUs (AMD EPYC, Intel Xeon)."]}